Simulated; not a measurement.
{"formula": "La4AsSe3", "space_group": "Cmmm", "property": "electric field gradients and quadrupole couplings", "method": {"name": "r²SCAN+rVV10", "program": "dft", "known_error": "In our tests on 74 crystals, 83 quadrupole couplings of various elements lay typically 10% from the measured ones, and within 25% four times in five, though small ones can be far off."}, "notes": ["The gradients are for atoms at rest. Vzz is the tensor's principal value of largest size. A coupling is the size of eQVzz/h, for the isotope's tabulated quadrupole moment Q (Stone, IAEA, INDC(NDS)-0833, 2021). A site's number counts its element's sites in the structure's order."], "caution": "Some of these results are doubtful; see the notes after them.", "structure": {"cell": {"a": 8.634, "b": 12.224, "c": 4.314}, "sites": [["La", "4g", 0.2561, 0, 0], ["La", "4j", 0, 0.2536, 0.5], ["As", "2c", 0.5, 0, 0.5], ["Se", "2d", 0, 0, 0.5], ["Se", "4e", 0.25, 0.25, 0]], "relaxed_in": "r²SCAN+rVV10", "starting_structure": "a calculated one from the Alexandria database"}, "values": {"sites": {"La1": {"Vzz_1e21_V_per_m2": 3.55, "asymmetry": 0.12, "isotope": "139La", "quadrupole_coupling_size_MHz": 17.7, "highest_NQR_line_MHz": 3.78}, "La2": {"Vzz_1e21_V_per_m2": -3.07, "asymmetry": 0.01, "isotope": "139La", "quadrupole_coupling_size_MHz": 15.3, "highest_NQR_line_MHz": 3.28}, "As": {"Vzz_1e21_V_per_m2": -0.76, "asymmetry": 0.1, "Vzz_axis": "along c", "isotope": "75As", "quadrupole_coupling_size_MHz": 5.75, "highest_NQR_line_MHz": 2.88}, "Se1": {"Vzz_1e21_V_per_m2": -0.95, "asymmetry": 0.4}, "Se2": {"Vzz_1e21_V_per_m2": -1.0, "asymmetry": 0.64}}}, "ground_state": {"method": "r²SCAN+rVV10", "program": "dft", "energy_above_hull_meV_per_atom": 0, "magnetic_order": "none"}, "notes_on_the_results": {"notes": ["At As, a coarser mesh of k-points changes the gradient by 6%.", "By Löwdin's projections, As's p orbital along the axis of Vzz holds 1.30 electrons, and the two across it 1.31 each on average. These counts move charge from anions to cations, so they compare only between sites with like neighbours, and to about 0.03 electron. In our tests an imbalance of under 0.2 electron followed the gradient poorly.", "At La1, La2, Se1 and Se2, a coarser mesh of k-points may change the gradient by up to a quarter, or by 0.04 × 10²¹ V/m² where it is small.", "The remaining notes are on the crystal's structure and ground state.", "An estimate puts this formula's other structure higher. It rests on a stored DFT result in the DFT code's r²SCAN, shifted by a fit to the scale of the DFT code's r²SCAN+rVV10. Only the shift depends on a structure that a learned potential relaxed."]}, "run_times": {"this_property": ["r²SCAN+rVV10 single point with electric field gradients, 2 runs (8 atoms): 19 s (864 k-points) and 31 s (1,920 k-points) on 16 vCPUs (AMD EPYC).", "r²SCAN+rVV10 single point (8 atoms, 384 k-points): 33 s on 4 vCPUs (AMD EPYC).", "Together these used 16 vCPU-minutes."]}}